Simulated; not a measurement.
{"film": "amorphous Ga–Zn oxide (Ga:Zn = 5:1)", "defect": "an added H₂ molecule", "method": "Plane-wave PAW DFT in our DFT code, at the one k-point (¼, ¼, ¼) and at the film's own fixed lattice. r²SCAN found the structures, with the middle of a smooth cutoff at 330 eV in the searches and then at 540 eV. HSE06, DD-PBE0 and HISS are single points at those structures, at 510 eV. DD-PBE0 has 1/ε∞ = 0.309 of exact exchange, by the film's calculated ε∞, and HISS is a double range-separated hybrid. An even number of electrons was relaxed without spin, and then tested for a lower magnetic state in r²SCAN, but in the hybrids only at saddles with a narrow gap. \"HSE06, relaxed\" is no single point, but has each structure converged again in HSE06. At each charge DFT relaxed starting structures about the site, and for a full shell that stayed there a learned potential proposed more. The lowest form at the site was taken, which needn't be the lowest in the cell. Where hops were searched, it then settled, step by step, into any lower minimum that it reaches with its electrons kept, either over less than 0.2 eV or, if that minimum is no hop away, by a way no higher than its lowest hop. Values are for the settled form unless they say otherwise. Only intact H₂ was searched, and a split pair may lie lower. Its turning is treated as a harmonic vibration, which is crude in a wide void. A formation energy has the Fermi level at the conduction edge, counts O from ½O₂ and H from ½H₂ at rest, and has Kumagai and Oba's correction for a charge's images. A level (q/q′) is the Fermi level at which those charges tie. Levels are counted from the same method's conduction edge in the perfect cell, with its atoms at rest, so a negative one is in the gap and a positive one in the band. A hop moves an O or H by over 1.5 Å to another site, or changes what an H is bonded to. It keeps any trapped electrons at every minimum and saddle on its way, and in r²SCAN has a barrier back of at least 0.15 eV. Its barrier is r²SCAN's highest saddle over the start, with no zero-point energy or correction for images. Where it has several, those within 0.1 eV of that one were tested too, and some lower ones, as where its prefactor is large. Its rate adds the waiting time over any of them that lengthens the wait by a quarter or more in some method. An untested one may still be the slowest. A rate is along that one way, and counts no time in any minimum but the start. A hop's end may fall further. A single hop may be undone, so these aren't the activation energies of diffusion. Rates are from harmonic transition-state theory with quantum modes and no thermal expansion, times Skodje and Truhlar's tunnelling factor for a parabolic barrier. A prefactor is one saddle's rate divided by exp(−barrier/kT), so it includes the zero-point energy, which the barrier leaves out. Every method's rate has r²SCAN's prefactor, in which any other mode within 15 cm⁻¹ of zero counts as 15. A site that has no such form, as one that traps nothing, has no value. A hop is a site's lowest of its sort in r²SCAN, even where the defect would sooner ionise. A site has no value where none of that sort was converged, and may have none where its search suggests a lower one, so those that have one needn't be typical. Nor has it one in a method in which the hop is shallow, with a filled level at its start or a counted saddle over the conduction edge or within 0.3 eV of it. Two sites of a cell that give the same values, as where they lead to one form, count once. Each quantity is over the sites that have it in all the methods shown, and a method that lacks over a fifth of its sites isn't shown. Sites are grouped by the metals about the vacant site, the hydroxyl's O or the hydride, and for a level about the O that was taken out.", "film's_making": "The film is modelled by 8 cubic, periodic and stoichiometric cells of 174 atoms, with no surface and no hydrogen of their own. A learned potential cooled each from a melt, at 10 K/ps from 1,900 to 700 K, at no pressure. r²SCAN relaxed the cells to zero pressure, though a cube keeps a shear stress of about 1 GPa, and aged them: it put a vacancy (neutral, and +2) or a proton at each O, or a hydride beside each metal atom, relaxed, undid that and relaxed again, and kept any form that was over 0.04 eV lower with no O–O or metal–metal bond. A wider search can still find lower ones. A sputtered or ALD film isn't made so, and its structure may differ.", "known_errors": {"levels": "At 34 sites r²SCAN's search was repeated with twice the effort and another seed. Of their 60 forms, 49 kept their energy within 0.05 eV. Seven came out lower, by up to 0.4 eV (about 30% of r²SCAN's gap), and four higher, by up to 0.75. Forms in five compositions were relaxed again in cells eight times as large, in r²SCAN at the lower cutoff and with no new search. Some bare vacancies then gave their electrons to the band, and fell by 0.4 to 1.5 eV (30% of r²SCAN's gap or more), so the small cell can hold forms that a film wouldn't. They were all three neutral ones whose filled level lay within 0.3 eV of the conduction edge, three of 13 from there to 0.7, and seven of nine at +1 within 0.6, but none of 13 deeper forms. With electrons kept at the defect, 39 levels moved by 0.05 eV (root mean square; 4% of that gap), and 81 formation energies by 0.06, but 20 others, in which more than five atoms move over 0.5 Å, by 0.18 (15%). At the same structures, 16 r²SCAN levels differed in VASP by 0.04 eV, and 40 formation energies by 0.07 (root mean squares; 3 and 5% of the gap). From each method's conduction edge, 29 levels lay on average 0.57 eV higher in r²SCAN than in the RPA with G₀W₀'s edge, and 0.40 higher in HSE06 (19 and 14% of G₀W₀'s gap). DD-PBE0's and HISS's differed from the RPA's by 2 and 5% of it (root mean squares), though their gaps are 17% wider.", "hops": "At 34 sites r²SCAN's search was repeated with twice the effort and another seed. Of their 50 lowest barriers, 37 stayed within 0.05 eV. The rest moved by a median of 24%, and three several-fold, mostly as the defect began in another form. At the full cutoff and with opposite finite differences, 12 hops' r²SCAN prefactors moved by 0.08 of a decade (root mean square; 20%), but the harmonic approximation itself wasn't tested. Converged again in cells eight times as large, in r²SCAN at the lower cutoff, 61 barriers moved by 0.10 eV (root mean square; 12% of their mean), and most where the defect rearranges the film widely. Nine more had saddles whose filled level lay over r²SCAN's conduction edge or within 0.3 eV of it, and at least four of those ionised. Even with their electrons kept at the defect, the nine fell by 25% on average (17% in HSE06 at those structures), and two by over 75%. At the same structures, 31 r²SCAN barriers differed in VASP by 0.05 eV (root mean square; 6%). Against the RPA at the same structures, 36 barriers of defects with H were on average 12% lower in r²SCAN, and 7 to 8% in HSE06 and DD-PBE0, while HISS's scattered by 12%. For 24 of bare vacancies, the root mean square difference was 5% in HSE06 and DD-PBE0, 10% in r²SCAN and 14% in HISS."}, "lab_check": {"levels": "We found no measured energy of H₂ in such a film, so that is unchecked. In crystalline ZnO, r²SCAN's harmonic H–H stretch was 1.4% under the one that measured lines imply.", "hops": "We found no measured barrier or rate that is known to be this defect's, so these values are unchecked. Models of films' anneals and transistors' drift that were built on like calculations have missed their tests against measurements."}, "density_g/cm³": 5.2, "sites": "8 in 8 cells, each chosen beside its cell's widest void", "mean_gap_eV": {"r²SCAN": 2.2, "HSE06": 3.41, "DD-PBE0": 4.72, "HISS": 4.39, "HSE06, relaxed": 3.44}, "the formation energy at charge 0, where H₂ stays whole, in eV": {"sites": 7, "mean": {"r²SCAN": 0.19, "HSE06": 0.29, "DD-PBE0": 0.27, "HISS": 0.24, "HSE06, relaxed": 0.3}, "standard_deviation": {"r²SCAN": 0.13, "HSE06": 0.13, "DD-PBE0": 0.12, "HISS": 0.1, "HSE06, relaxed": 0.13}, "least": {"r²SCAN": 0.07, "HSE06": 0.18, "DD-PBE0": 0.15, "HISS": 0.15, "HSE06, relaxed": 0.18}, "most": {"r²SCAN": 0.46, "HSE06": 0.55, "DD-PBE0": 0.51, "HISS": 0.43, "HSE06, relaxed": 0.55}}, "the barrier of the lowest hop found at charge 0 (from H₂ to one H on metal and a hydroxyl), in eV": {"sites": 7, "mean": {"r²SCAN": 0.86, "HSE06": 0.87, "DD-PBE0": 0.89, "HISS": 0.96, "HSE06, relaxed": 0.87}, "standard_deviation": {"r²SCAN": 0.22, "HSE06": 0.2, "DD-PBE0": 0.21, "HISS": 0.28, "HSE06, relaxed": 0.2}, "least": {"r²SCAN": 0.53, "HSE06": 0.53, "DD-PBE0": 0.5, "HISS": 0.41, "HSE06, relaxed": 0.53}, "most": {"r²SCAN": 1.23, "HSE06": 1.15, "DD-PBE0": 1.13, "HISS": 1.28, "HSE06, relaxed": 1.16}}, "log10 of the rate per second of the lowest hop found at charge 0 (from H₂ to one H on metal and a hydroxyl), at 100 °C": {"sites": 7, "mean": {"r²SCAN": 0.5, "HSE06": 0.5, "DD-PBE0": 0.2, "HISS": -0.9, "HSE06, relaxed": 0.4}, "standard_deviation": {"r²SCAN": 3.2, "HSE06": 2.9, "DD-PBE0": 2.9, "HISS": 3.5, "HSE06, relaxed": 2.9}}, "log10 of the rate per second of the lowest hop found at charge 0 (from H₂ to one H on metal and a hydroxyl), at 250 °C": {"sites": 7, "mean": {"r²SCAN": 3.7, "HSE06": 3.7, "DD-PBE0": 3.5, "HISS": 2.7, "HSE06, relaxed": 3.7}, "standard_deviation": {"r²SCAN": 2.3, "HSE06": 2.0, "DD-PBE0": 2.0, "HISS": 2.4, "HSE06, relaxed": 2.0}}, "log10 of the rate per second of the lowest hop found at charge 0 (from H₂ to one H on metal and a hydroxyl), at 400 °C": {"sites": 7, "mean": {"r²SCAN": 5.5, "HSE06": 5.4, "DD-PBE0": 5.3, "HISS": 4.7, "HSE06, relaxed": 5.4}, "standard_deviation": {"r²SCAN": 1.8, "HSE06": 1.5, "DD-PBE0": 1.5, "HISS": 1.8, "HSE06, relaxed": 1.5}}, "the barrier of the lowest hop found at charge 0 (H₂ moves to another place), in eV": {"sites": 7, "mean": {"r²SCAN": 0.91, "HSE06": 0.89, "DD-PBE0": 0.89, "HISS": 0.89, "HSE06, relaxed": 0.89}, "standard_deviation": {"r²SCAN": 0.48, "HSE06": 0.47, "DD-PBE0": 0.47, "HISS": 0.46, "HSE06, relaxed": 0.48}, "least": {"r²SCAN": 0.2, "HSE06": 0.2, "DD-PBE0": 0.21, "HISS": 0.23, "HSE06, relaxed": 0.2}, "most": {"r²SCAN": 1.53, "HSE06": 1.49, "DD-PBE0": 1.46, "HISS": 1.42, "HSE06, relaxed": 1.49}}, "log10 of the rate per second of the lowest hop found at charge 0 (H₂ moves to another place), at 100 °C": {"sites": 7, "mean": {"r²SCAN": -0.5, "HSE06": -0.3, "DD-PBE0": -0.2, "HISS": -0.2, "HSE06, relaxed": -0.3}, "standard_deviation": {"r²SCAN": 6.8, "HSE06": 6.8, "DD-PBE0": 6.8, "HISS": 6.5, "HSE06, relaxed": 6.8}}, "log10 of the rate per second of the lowest hop found at charge 0 (H₂ moves to another place), at 250 °C": {"sites": 7, "mean": {"r²SCAN": 3.1, "HSE06": 3.3, "DD-PBE0": 3.4, "HISS": 3.4, "HSE06, relaxed": 3.3}, "standard_deviation": {"r²SCAN": 4.9, "HSE06": 4.9, "DD-PBE0": 4.9, "HISS": 4.7, "HSE06, relaxed": 4.9}}, "log10 of the rate per second of the lowest hop found at charge 0 (H₂ moves to another place), at 400 °C": {"sites": 7, "mean": {"r²SCAN": 5.1, "HSE06": 5.3, "DD-PBE0": 5.3, "HISS": 5.3, "HSE06, relaxed": 5.3}, "standard_deviation": {"r²SCAN": 3.9, "HSE06": 3.9, "DD-PBE0": 3.8, "HISS": 3.7, "HSE06, relaxed": 3.9}}}